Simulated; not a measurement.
{"formula": "ScMg3In4", "space_group": "I4/mmm", "property": "Bader charges", "method": {"name": "r²SCAN, with Bader's analysis of the density", "program": "our DFT code", "known_error": "In our tests on over 100 crystals, our DFT code's and VASP's mean charges of an element differed by 0.01 e in the median, and by about 0.3 e at most, in perchlorates, where our DFT code's match a calculation with all the electrons."}, "notes": ["Sites are numbered by element in the order of the structure's list, and are given only where an element's atoms differ by 0.05 e or more.", "A Bader charge is not an oxidation state: in a salt it's usually smaller, and in an alloy it also counts how the atoms share the space.", "Our own script averages the atoms' charges, and gives any maximum of the density on a bond between two like atoms of a non-metal or metalloid to those atoms.", "Electrons between the atoms, as in an electride, count as an atom's unless the density has a maximum there."], "values": {"mean_charges_e": {"Sc": 1.32, "Mg": 1.44, "In": -1.41}, "charges_of_unlike_sites_e": {"Mg1": 1.4, "Mg2": 1.47}, "mean_basin_volumes_Å3": {"Sc": 13.8, "Mg": 7.8, "In": 35.2}}, "structure": {"cell": {"a": 4.547, "c": 17.234}, "sites": [["Sc", "2a", 0, 0, 0], ["Mg", "2b", 0, 0, 0.5], ["Mg", "4e", 0, 0, 0.2471], ["In", "8g", 0, 0.5, 0.1245]], "relaxed_in": "r²SCAN", "starting_structure": "a calculated one from the Alexandria database"}, "ground_state": {"method": "r²SCAN", "program": "our DFT code", "energy_above_hull_meV_per_atom": 34, "magnetic_order": "none"}, "run_times": {"this_property": ["Our DFT code, r²SCAN single point with Bader charges (8 atoms, 512 k-points): 19 s on 4 vCPUs (AMD EPYC)."]}}